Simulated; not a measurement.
{"formula": "C13H14BN3O", "space_group": "P1", "property": "refractive index and optical absorption", "method": {"name": "r²SCAN+rVV10 by independent particles, moved to HSE06's gap, without excitons, local fields, phonons or spin–orbit coupling", "program": "dft", "known_error": "In our tests on three crystals of molecules or rare-gas atoms the refractive index was 6 to 9% too high, partly because their relaxed cells are denser than the measured ones."}, "notes": ["Local fields, which are strong in a molecule or a molecular ion, would lower the index most along its bonds, and can halve the birefringence, though they hardly changed a carbonate's.", "The onsets rest on HSE06's gap, which is too narrow in such crystals, and leave out excitons, which lower a real edge and so take back much of that error, or reverse it. In our two tests, that gap lay 0.3 and 0.4 eV above the measured edge of absorption.", "Coordinates of k are in the reciprocal axes of the conventional cell.", "The remaining notes are on the crystal's structure and ground state.", "In a crystal of molecules, the gap in r²SCAN+rVV10 was typically 35 to 45% narrower than by G₀W₀ in our tests."], "structure": {"cell": {"a": 6.587, "b": 6.626, "c": 7.822, "alpha": 72.97, "beta": 85.67, "gamma": 70.78}, "sites": [["C", "1a", 0, 0, 0], ["C", "1a", 0.0084, 0.2219, 0.0112], ["C", "1a", 0.0915, 0.3877, 0.4157], ["C", "1a", 0.1324, 0.5367, 0.8324], ["C", "1a", 0.1723, 0.3067, 0.8942], ["C", "1a", 0.1969, 0.2969, 0.2639], ["C", "1a", 0.2566, 0.0553, 0.2906], ["C", "1a", 0.2861, 0.6232, 0.7372], ["C", "1a", 0.3664, 0.1642, 0.8535], ["C", "1a", 0.4803, 0.4809, 0.6977], ["C", "1a", 0.5182, 0.2519, 0.7546], ["C", "1a", 0.6634, 0.4512, 0.2368], ["C", "1a", 0.771, 0.0259, 0.4099], ["H", "1a", -0.0201, 0.6476, 0.8619], ["H", "1a", 0.0048, 0.5667, 0.3662], ["H", "1a", 0.1477, 0.8648, 0.0533], ["H", "1a", 0.208, 0.3602, 0.5188], ["H", "1a", 0.247, 0.946, 0.4219], ["H", "1a", 0.2546, 0.8021, 0.6954], ["H", "1a", 0.2716, 0.3938, 0.1588], ["H", "1a", 0.3711, 0.9808, 0.2022], ["H", "1a", 0.4006, -0.0151, 0.8986], ["H", "1a", 0.5997, 0.5481, 0.6219], ["H", "1a", 0.6669, 0.141, 0.721], ["H", "1a", 0.8508, 0.3488, 0.9755], ["H", "1a", 0.8637, 0.9598, 0.0728], ["H", "1a", 0.981, 0.0122, 0.8598], ["B", "1a", 0.8532, 0.2354, 0.3435], ["O", "1a", 0.9471, 0.2667, 0.4893], ["N", "1a", 0.0456, 0.2021, 0.2048], ["N", "1a", 0.529, 0.6083, 0.1599], ["N", "1a", 0.7111, 0.8738, 0.462]], "relaxed_in": "r²SCAN+rVV10", "starting_structure": "a measured one from the Crystallography Open Database"}, "values": {"refractive_index_at_long_wavelengths": 1.66, "electronic_permittivity": 2.76, "refractive_index_at_589_nm": 1.69, "refractive_index_at_589_nm_by_polarisation": {"at 19° from c": 1.56, "at 34° from a": 1.72, "at 29° from b": 1.77}, "birefringence_at_long_wavelengths": 0.189, "birefringence_at_589_nm": 0.208, "abbe_number": 36, "onset_of_direct_absorption_at_1_per_μm_eV": 5.77, "onset_above_band_gap_eV": 0.06, "onset_of_direct_absorption_at_10_per_μm_eV": 5.8, "direct_absorption_at_589_nm_per_μm": 0, "efficiency_of_an_ideal_solar_cell_0.5_μm_thick_by_direct_absorption_percent": 0.0}, "ground_state": {"method": "r²SCAN+rVV10", "program": "dft", "energy_above_hull_meV_per_atom": 272, "magnetic_order": "none"}, "notes_on_the_results": {"notes": ["Every transition is moved up by 0.86 eV, which makes the least direct gap 5.77 eV, as in HSE06. The band gap in HSE06 is 5.71 eV, and without phonons nothing is absorbed between the two.", "The transition across r²SCAN+rVV10's least direct gap, at the zone-boundary point k = (0.5, 0.5, 0.5), is weak: its Kane energy 2|p|²/m is 0.99 eV, as a mean over polarisations. The first transition at that point whose mean Kane energy is 1 eV or more lies 0.39 eV higher. But absorption is strong just above that gap, so the transition across the least direct gap doesn't describe the edge.", "Some polarisation reaches 1 per μm at 5.77 eV, and at 5.88 eV all of them do, a spread of 0.11 eV. The first polarisation lies at 38° from a and the last at 31° from c, 88° apart.", "Up to 13 eV, the mean ε₂, smoothed by 0.1 eV, has peaks of 5.3 at 6.1 eV, 2.1 at 8.2 eV and 2.5 at 9.7 eV.", "The remaining notes are on the crystal's structure and ground state.", "Its volume ends 6% smaller than in the measured structure from which it began. The calculation leaves out thermal and zero-point expansion."]}, "run_times": {"this_property": ["HSE06 single point with band energies (32 atoms, 18 k-points, bands at 7 k-points): 19 s on 16 vCPUs (AMD EPYC).", "r²SCAN+rVV10 single point with independent-particle optics (32 atoms, 72 k-points, 36-point k-mesh for the optics, 122 bands, k·p interpolation between the k-points): 29 s on 16 vCPUs (AMD EPYC).", "r²SCAN+rVV10 single point with independent-particle optics (32 atoms, 72 k-points, 1 k-point for the optics, 52 empty bands): 22 s on 16 vCPUs (AMD EPYC).", "Together these used 19 vCPU-minutes."]}}